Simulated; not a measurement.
{"formula": "HPTeO5", "space_group": "P-1", "property": "Bader charges", "method": {"name": "r²SCAN, with Bader's analysis of the density", "program": "our DFT code", "known_error": "In our tests on over 100 crystals, our DFT code's and VASP's mean charges of an element differed by 0.01 e in the median, and by about 0.3 e at most, in perchlorates, where our DFT code's match a calculation with all the electrons."}, "notes": ["Sites are numbered by element in the order of the structure's list, and are given only where an element's atoms differ by 0.05 e or more.", "A Bader charge is not an oxidation state: in a salt it's usually smaller, and in an alloy it also counts how the atoms share the space.", "Our own script averages the atoms' charges, and gives any maximum of the density on a bond between two like atoms of a non-metal or metalloid to those atoms.", "The values leave out spin–orbit coupling.", "The remaining notes are on the crystal's structure and ground state.", "The gap in r²SCAN is typically 20 to 30% too narrow, by our tests.", "With spin–orbit coupling a gap in r²SCAN is usually too narrow, so it needn't be nearer the real one than the gap without."], "structure": {"cell": {"a": 5.407, "b": 5.437, "c": 7.773, "alpha": 106.03, "beta": 107.14, "gamma": 96.37}, "sites": [["H", "2i", 0.1546, 0.5209, 0.1879], ["P", "2i", 0.4024, 0.0808, 0.7409], ["Te", "1a", 0, 0, 0], ["Te", "1h", 0.5, 0.5, 0.5], ["O", "2i", 0.15, 0.3723, 0.2371], ["O", "2i", 0.265, 0.1716, 0.8878], ["O", "2i", 0.2916, 0.8233, 0.1591], ["O", "2i", 0.3162, 0.2048, 0.5831], ["O", "2i", 0.3298, 0.7815, 0.6575]], "relaxed_in": "r²SCAN", "starting_structure": "a calculated one from the Alexandria database"}, "values": {"mean_charges_e": {"H": 0.63, "P": 3.87, "Te": 2.55, "O": -1.41}, "charges_of_unlike_sites_e": {"O1": -1.19, "O2": -1.47, "O3": -1.47, "O4": -1.46, "O5": -1.47}, "mean_basin_volumes_Å3": {"H": 1.9, "P": 2.9, "Te": 13.9, "O": 16.7}}, "ground_state": {"method": "r²SCAN", "program": "our DFT code", "energy_above_hull_meV_per_atom": 107, "magnetic_order": "none"}, "run_times": {"this_property": ["Our DFT code, r²SCAN single point with Bader charges (16 atoms, 225 k-points): 60 s on 16 vCPUs (Intel Xeon)."]}}